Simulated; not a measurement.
{"formula": "Lu2Ti2O7", "space_group": "C2/m", "property": "dielectric response", "method": {"name": "r²SCAN perturbation theory, at 0 K", "program": "dft", "known_error": "In our tests against measurements, in r²SCAN, electronic permittivities under 5, in transition metals' compounds, were typically 10% off (4 crystals), and static ones under 20 were 4% off (85, mostly measured at room temperature)."}, "notes": ["The indices and the reflectance, at normal incidence, hold well below the gap and above the vibrations, and the polarisability is by Clausius and Mossotti's relation. A single permittivity is a mean over directions, and the single index and the reflectance follow from the mean electronic permittivity. The principal indices are listed lowest first, and the birefringence is their spread.", "Tensors have x along a and y in the plane of a and b, and a Born tensor is that of the atom at its site's listed position, with a row for each direction of the field. An element's sites are numbered in the structure's order.", "The listed frequencies are harmonic, at Γ and transverse, with each degenerate set given once. Stability away from Γ wasn't calculated.", "The remaining notes are on the crystal's structure and ground state.", "In a wide-gap oxide of Ti, V, Nb, Ta, Mo or W, the gap in r²SCAN is typically 0 to 15% below the measured edge of absorption, by our tests."], "structure": {"cell": {"a": 6.604, "b": 9.221, "c": 5.217, "beta": 100.91}, "sites": [["Lu", "4g", 0, 0.3115, 0], ["Ti", "4i", 0.2488, 0, 0.3995], ["O", "2c", 0, 0, 0.5], ["O", "4i", 0.4271, 0, 0.7246], ["O", "8j", 0.2315, 0.1658, 0.2053]], "relaxed_in": "r²SCAN", "starting_structure": "a calculated one from the Alexandria database"}, "values": {"static_permittivity": 13.6, "electronic_permittivity": 4.0, "ionic_permittivity": 9.55, "refractive_index": 2.0, "principal_refractive_indices": [1.972, 1.978, 2.049], "birefringence": 0.077, "reflectance_below_the_gap": 0.111, "electronic_polarisability_Å3_per_formula_unit": 18.6, "static_permittivity_tensor": [[19.5, 0, -2.3], [0, 9.93, 0], [-2.3, 0, 11.2]], "electronic_permittivity_tensor": [[4.18, 0, -0.06], [0, 3.89, 0], [-0.06, 0, 3.93]], "born_charges_e": [{"site": "Lu", "mean": 3.91, "tensor": [[3.85, 0, 0.06], [0, 4.03, 0], [0.03, 0, 3.86]]}, {"site": "Ti", "mean": 4.63, "tensor": [[5.53, 0, -0.36], [0, 4.04, 0], [-0.31, 0, 4.31]]}, {"site": "O1", "mean": -2.68, "tensor": [[-5.83, 0, 1.45], [0, -0.86, 0], [1.61, 0, -1.36]]}, {"site": "O2", "mean": -2.48, "tensor": [[-2.31, 0, -0.99], [0, -1.83, 0], [-0.66, 0, -3.3]]}, {"site": "O3", "mean": -2.36, "tensor": [[-2.08, 0.08, 0.28], [0.32, -2.91, 1.45], [0.07, 1.51, -2.09]]}], "infrared_active_frequencies_cm-1": [135, 156, 158, 197, 235, 268, 280, 314, 381, 412, 543, 594, 621, 658, 857], "permittivity_that_each_adds": [1.54, 0.32, 0.57, 0.03, 1.8, 0.51, 0.41, 0.94, 0.12, 0.91, 0.19, 0.54, 0.83, 0.69, 0.15], "other_optical_frequencies_cm-1": [103, 114, 136, 158, 257, 306, 343, 346, 375, 405, 426, 505, 671, 716, 798], "highest_polar_longitudinal_frequency_cm-1": 947}, "ground_state": {"method": "r²SCAN", "program": "dft", "energy_above_hull_meV_per_atom": 21, "magnetic_order": "none"}, "notes_on_the_results": {"notes": ["Of the 9.55 that the ions add to the mean permittivity, 1.80 comes from the vibration at 235 cm⁻¹ (kinetic energy 69% O and 27% Lu), 1.54 from that at 135 cm⁻¹ (48% Ti, 41% O and 11% Lu) and 0.94 from that at 314 cm⁻¹ (65% O, 23% Ti and 12% Lu). The polar vibrations' mean frequency, weighted by what each adds and taken over inverse squares, is 225 cm⁻¹.", "The lowest optical vibration's kinetic energy is 87% Lu, and the highest one's 97% O.", "The structure's symmetry forbids piezoelectricity.", "The remaining notes are on the crystal's structure and ground state.", "The crystal lies 21 meV per atom above another structure of this formula, one built by analogy with a form of Tb₂Ti₂O₇, in space group P2_1."]}, "run_times": {"this_property": ["r²SCAN DFPT Γ-point phonons, permittivity and Born charges with their ground state (11 atoms, 64 k-points, further k-points of its own for the field's response): 17 s on 16 vCPUs (AMD EPYC)."]}}